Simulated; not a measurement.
{"material": "amorphous Hf₀.₇B₀.₃O₁.₈₅ on GaN", "family": "amorphous insulators on GaN and silicon carbide", "design": {"channel": "GaN", "host": "Hf", "guest": "B", "share": 0.3, "nitrogen": 0}, "what": "one periodic stack of amorphous Hf₀.₇B₀.₃O₁.₈₅ and GaN(0001), with two interfaces", "formula": "Ga120Hf28B12H18N120O83", "method": "Quenched from the melt with the learned potential PET-MAD, and partly relaxed in r²SCAN with the channel's inner planes held. The barriers use this stack's line-up, HSE06 edges for the channel, and dielectric-dependent PBE0 edges for the vibrating glass. The channel is two mirrored halves, whose backs are capped with hydrogen and face each other across a gap.", "check_against_measurements": {"summary": "Barriers for holes were compared with 18 photoemission values from three groups, mostly of simple oxides on GaN. A change of insulator within one group's values was 0.63 eV off, against 1.03 eV for predicting no change, but among the metal oxides alone it was hardly better than predicting no change. Barriers for electrons failed the same check (1.6 eV off, no better than no change), and oxynitrides, the interface's own dipole and the other properties are unchecked.", "properties": {"barrier for holes": {"bar": "missed, with an error in a change of 0.63 eV, where 0.5 was allowed and predicting no change gives 1.03", "least_change_taken_as_resolved": "0.65 eV"}}, "failed": {"barrier for electrons": "an error in a change of 1.63 eV, against a bar of 0.50 and 1.60 for predicting no change"}}, "known_limit": "Against 12 measured cases on GaN and SiC, ten of this method's conduction edges were within about 0.8 eV, as often high as low. MgO's was about 3 eV too low, and that of an oxide of Al and Ti 1.5 eV too high. So a change in the barrier for electrons between insulators was no better than predicting none.", "caveats": ["By our own rule, a cell is partly crystallised if its cations' strongest Bragg peak is over half a perfect crystal's. Glassy ones have 0.15 to 0.4 of it, and some lie between.", "The hybrid's gaps of these glasses can miss those of real films by about 2 eV either way. Silica's is 9.9 eV against a measured 8.9 (Afanas'ev and Stesmans, 2000), and MgO's barriers on GaN are 2.3 eV for holes and 0.1 for electrons, against a measured 1.2 and 2.8 (Supardan and colleagues, 2019)."], "against_photoemission": "This very pair wasn't compared. In the check's HfO₂ on GaN, the barrier for holes is 0.31 eV above the median of 2 series of measurements (whose values span 1.3 eV). This design may miss by another amount.", "quench_ps": 13.8, "partly_crystallised": false, "strongest_bragg_peak_of_the_cations": 0.212, "barriers_ev": {"electrons": 2.58, "holes": 1.081}, "r2scan_gap_at_one_k_point_ev": 2.339, "largest_force_left_ev_angstrom": 0.048, "structure_from_learned_potential": {"lattice_angstrom": [[9.567, 5.524, 0.0], [-9.567, 5.524, 0.0], [0.0, 0.0, 45.547]], "sites_fractional": [["Ga", 0.9977, 0.5011, 0.6165], ["Ga", 0.1594, 0.8308, 0.6181], ["Ga", 0.9998, 0.9997, 0.6138], ["Ga", 0.1762, 0.3413, 0.617], ["Ga", 0.3363, 0.6767, 0.6166], ["Ga", 0.3323, 0.168, 0.6146], ["Ga", 0.5041, 0.5056, 0.6141], ["Ga", 0.6705, 0.8365, 0.6145], ["Ga", 0.4974, 0.9994, 0.617], ["Ga", 0.6671, 0.3321, 0.616], ["Ga", 0.8331, 0.6672, 0.6123], ["Ga", 0.8381, 0.1682, 0.6175], ["N", 0.1659, 0.6676, 0.6025], ["N", 0.3299, 0.9978, 0.6029], ["N", 0.1689, 0.1729, 0.6012], ["N", 0.3377, 0.5094, 0.6028], ["N", 0.5041, 0.8388, 0.6021], ["N", 0.5004, 0.3361, 0.602], ["N", 0.6672, 0.6685, 0.5995], ["N", 0.8348, 0.0031, 0.6014], ["N", 0.6678, 0.1636, 0.6029], ["N", 0.8299, 0.4976, 0.601], ["N", 0.9993, 0.833, 0.6004], ["N", 0.0055, 0.3368, 0.6036], ["Ga", 0.1663, 0.6669, 0.5596], ["Ga", 0.3325, 0.9988, 0.5596], ["Ga", 0.1672, 0.1681, 0.5588], ["Ga", 0.3335, 0.5014, 0.5593], ["Ga", 0.5005, 0.8342, 0.5591], ["Ga", 0.5005, 0.3338, 0.5589], ["Ga", 0.6667, 0.667, 0.5577], ["Ga", 0.8335, 0.0008, 0.5588], ["Ga", 0.667, 0.1655, 0.5596], ["Ga", 0.8328, 0.4991, 0.5586], ["Ga", 0.0008, 0.8335, 0.5583], ["Ga", 0.0008, 0.3337, 0.5599], ["N", 0.0, 0.5, 0.5449], ["N", 0.1667, 0.8333, 0.5449], ["N", 0.0, 0.0, 0.5449], ["N", 0.1667, 0.3333, 0.5449], ["N", 0.3333, 0.6667, 0.5449], ["N", 0.3333, 0.1667, 0.5449], ["N", 0.5, 0.5, 0.5449], ["N", 0.6667, 0.8333, 0.5449], ["N", 0.5, 0.0, 0.5449], ["N", 0.6667, 0.3333, 0.5449], ["N", 0.8333, 0.6667, 0.5449], ["N", 0.8333, 0.1667, 0.5449], ["Ga", 0.0, 0.5, 0.502], ["Ga", 0.1667, 0.8333, 0.502], ["Ga", 0.0, 0.0, 0.502], ["Ga", 0.1667, 0.3333, 0.502], ["Ga", 0.3333, 0.6667, 0.502], ["Ga", 0.3333, 0.1667, 0.502], ["Ga", 0.5, 0.5, 0.502], ["Ga", 0.6667, 0.8333, 0.502], ["Ga", 0.5, 0.0, 0.502], ["Ga", 0.6667, 0.3333, 0.502], ["Ga", 0.8333, 0.6667, 0.502], ["Ga", 0.8333, 0.1667, 0.502], ["N", 0.1667, 0.6667, 0.4879], ["N", 0.3333, 1.0, 0.4879], ["N", 0.1667, 0.1667, 0.4879], ["N", 0.3333, 0.5, 0.4879], ["N", 0.5, 0.8333, 0.4879], ["N", 0.5, 0.3333, 0.4879], ["N", 0.6667, 0.6667, 0.4879], ["N", 0.8333, 1.0, 0.4879], ["N", 0.6667, 0.1667, 0.4879], ["N", 0.8333, 0.5, 0.4879], ["N", 0.0, 0.8333, 0.4879], ["N", 1.0, 0.3333, 0.4879], ["Ga", 0.1667, 0.6667, 0.4449], ["Ga", 0.3333, 1.0, 0.4449], ["Ga", 0.1667, 0.1667, 0.4449], ["Ga", 0.3333, 0.5, 0.4449], ["Ga", 0.5, 0.8333, 0.4449], ["Ga", 0.5, 0.3333, 0.4449], ["Ga", 0.6667, 0.6667, 0.4449], ["Ga", 0.8333, 1.0, 0.4449], ["Ga", 0.6667, 0.1667, 0.4449], ["Ga", 0.8333, 0.5, 0.4449], ["Ga", 0.0, 0.8333, 0.4449], ["Ga", 1.0, 0.3333, 0.4449], ["N", 0.0, 0.5, 0.4309], ["N", 0.1667, 0.8333, 0.4309], ["N", 0.0, 0.0, 0.4309], ["N", 0.1667, 0.3333, 0.4309], ["N", 0.3333, 0.6667, 0.4309], ["N", 0.3333, 0.1667, 0.4309], ["N", 0.5, 0.5, 0.4309], ["N", 0.6667, 0.8333, 0.4309], ["N", 0.5, 0.0, 0.4309], ["N", 0.6667, 0.3333, 0.4309], ["N", 0.8333, 0.6667, 0.4309], ["N", 0.8333, 0.1667, 0.4309], ["Ga", 0.0, 0.5, 0.3879], ["Ga", 0.1667, 0.8333, 0.3879], ["Ga", 0.0, 0.0, 0.3879], ["Ga", 0.1667, 0.3333, 0.3879], ["Ga", 0.3333, 0.6667, 0.3879], ["Ga", 0.3333, 0.1667, 0.3879], ["Ga", 0.5, 0.5, 0.3879], ["Ga", 0.6667, 0.8333, 0.3879], ["Ga", 0.5, 0.0, 0.3879], ["Ga", 0.6667, 0.3333, 0.3879], ["Ga", 0.8333, 0.6667, 0.3879], ["Ga", 0.8333, 0.1667, 0.3879], ["N", 0.1667, 0.6667, 0.3739], ["N", 0.3333, 1.0, 0.3739], ["N", 0.1667, 0.1667, 0.3739], ["N", 0.3333, 0.5, 0.3739], ["N", 0.5, 0.8333, 0.3739], ["N", 0.5, 0.3333, 0.3739], ["N", 0.6667, 0.6667, 0.3739], ["N", 0.8333, 1.0, 0.3739], ["N", 0.6667, 0.1667, 0.3739], ["N", 0.8333, 0.5, 0.3739], ["N", 0.0, 0.8333, 0.3739], ["N", 1.0, 0.3333, 0.3739], ["H", 0.3333, 1.0, 0.3515], ["H", 0.1667, 0.1667, 0.3515], ["H", 0.3333, 0.5, 0.3515], ["H", 0.5, 0.8333, 0.3515], ["H", 0.6667, 0.6667, 0.3515], ["H", 0.6667, 0.1667, 0.3515], ["H", 0.8333, 0.5, 0.3515], ["H", 0.0, 0.8333, 0.3515], ["H", 1.0, 0.3333, 0.3515], ["Ga", 0.9994, 0.4917, 0.9975], ["Ga", 0.1712, 0.8378, 0.0014], ["Ga", 0.0004, 0.9982, 0.9992], ["Ga", 0.169, 0.3338, 0.0012], ["Ga", 0.3368, 0.6642, 0.9995], ["Ga", 0.3346, 0.1656, 0.9972], ["Ga", 0.5001, 0.4975, 0.9986], ["Ga", 0.6758, 0.8385, 0.0011], ["Ga", 0.5017, 0.0002, 0.9998], ["Ga", 0.6701, 0.3321, 0.0067], ["Ga", 0.8368, 0.6687, 0.0011], ["Ga", 0.8412, 0.1636, 0.0037], ["N", 0.1665, 0.6639, 0.0119], ["N", 0.3379, 0.0047, 0.015], ["N", 0.1696, 0.1657, 0.0127], ["N", 0.3383, 0.4993, 0.0145], ["N", 0.5028, 0.8325, 0.013], ["N", 0.5017, 0.332, 0.0131], ["N", 0.6654, 0.6634, 0.0135], ["N", 0.8386, 0.9981, 0.0171], ["N", 0.6716, 0.1659, 0.0144], ["N", 0.8373, 0.5004, 0.0138], ["N", 0.0018, 0.8334, 0.0149], ["N", 0.0042, 0.3337, 0.0157], ["Ga", 0.1666, 0.6661, 0.056], ["Ga", 0.3339, 0.0013, 0.0571], ["Ga", 0.1667, 0.1659, 0.0562], ["Ga", 0.3342, 0.5002, 0.0571], ["Ga", 0.5002, 0.8329, 0.0565], ["Ga", 0.498, 0.333, 0.0572], ["Ga", 0.666, 0.6661, 0.0567], ["Ga", 0.8344, 0.9991, 0.0584], ["Ga", 0.6669, 0.1648, 0.058], ["Ga", 0.8359, 0.5017, 0.0575], ["Ga", 0.0005, 0.8343, 0.0572], ["Ga", 0.0012, 0.3341, 0.0577], ["N", 0.0, 0.5, 0.0711], ["N", 0.1667, 0.8333, 0.0711], ["N", 0.0, 0.0, 0.0711], ["N", 0.1667, 0.3333, 0.0711], ["N", 0.3333, 0.6667, 0.0711], ["N", 0.3333, 0.1667, 0.0711], ["N", 0.5, 0.5, 0.0711], ["N", 0.6667, 0.8333, 0.0711], ["N", 0.5, 0.0, 0.0711], ["N", 0.6667, 0.3333, 0.0711], ["N", 0.8333, 0.6667, 0.0711], ["N", 0.8333, 0.1667, 0.0711], ["Ga", 0.0, 0.5, 0.114], ["Ga", 0.1667, 0.8333, 0.114], ["Ga", 0.0, 0.0, 0.114], ["Ga", 0.1667, 0.3333, 0.114], ["Ga", 0.3333, 0.6667, 0.114], ["Ga", 0.3333, 0.1667, 0.114], ["Ga", 0.5, 0.5, 0.114], ["Ga", 0.6667, 0.8333, 0.114], ["Ga", 0.5, 0.0, 0.114], ["Ga", 0.6667, 0.3333, 0.114], ["Ga", 0.8333, 0.6667, 0.114], ["Ga", 0.8333, 0.1667, 0.114], ["N", 0.1667, 0.6667, 0.1281], ["N", 0.3333, 1.0, 0.1281], ["N", 0.1667, 0.1667, 0.1281], ["N", 0.3333, 0.5, 0.1281], ["N", 0.5, 0.8333, 0.1281], ["N", 0.5, 0.3333, 0.1281], ["N", 0.6667, 0.6667, 0.1281], ["N", 0.8333, 1.0, 0.1281], ["N", 0.6667, 0.1667, 0.1281], ["N", 0.8333, 0.5, 0.1281], ["N", 0.0, 0.8333, 0.1281], ["N", 1.0, 0.3333, 0.1281], ["Ga", 0.1667, 0.6667, 0.1711], ["Ga", 0.3333, 1.0, 0.1711], ["Ga", 0.1667, 0.1667, 0.1711], ["Ga", 0.3333, 0.5, 0.1711], ["Ga", 0.5, 0.8333, 0.1711], ["Ga", 0.5, 0.3333, 0.1711], ["Ga", 0.6667, 0.6667, 0.1711], ["Ga", 0.8333, 1.0, 0.1711], ["Ga", 0.6667, 0.1667, 0.1711], ["Ga", 0.8333, 0.5, 0.1711], ["Ga", 0.0, 0.8333, 0.1711], ["Ga", 1.0, 0.3333, 0.1711], ["N", 0.0, 0.5, 0.1851], ["N", 0.1667, 0.8333, 0.1851], ["N", 0.0, 0.0, 0.1851], ["N", 0.1667, 0.3333, 0.1851], ["N", 0.3333, 0.6667, 0.1851], ["N", 0.3333, 0.1667, 0.1851], ["N", 0.5, 0.5, 0.1851], ["N", 0.6667, 0.8333, 0.1851], ["N", 0.5, 0.0, 0.1851], ["N", 0.6667, 0.3333, 0.1851], ["N", 0.8333, 0.6667, 0.1851], ["N", 0.8333, 0.1667, 0.1851], ["Ga", 0.0, 0.5, 0.2281], ["Ga", 0.1667, 0.8333, 0.2281], ["Ga", 0.0, 0.0, 0.2281], ["Ga", 0.1667, 0.3333, 0.2281], ["Ga", 0.3333, 0.6667, 0.2281], ["Ga", 0.3333, 0.1667, 0.2281], ["Ga", 0.5, 0.5, 0.2281], ["Ga", 0.6667, 0.8333, 0.2281], ["Ga", 0.5, 0.0, 0.2281], ["Ga", 0.6667, 0.3333, 0.2281], ["Ga", 0.8333, 0.6667, 0.2281], ["Ga", 0.8333, 0.1667, 0.2281], ["N", 0.1667, 0.6667, 0.2421], ["N", 0.3333, 1.0, 0.2421], ["N", 0.1667, 0.1667, 0.2421], ["N", 0.3333, 0.5, 0.2421], ["N", 0.5, 0.8333, 0.2421], ["N", 0.5, 0.3333, 0.2421], ["N", 0.6667, 0.6667, 0.2421], ["N", 0.8333, 1.0, 0.2421], ["N", 0.6667, 0.1667, 0.2421], ["N", 0.8333, 0.5, 0.2421], ["N", 0.0, 0.8333, 0.2421], ["N", 1.0, 0.3333, 0.2421], ["H", 0.3333, 1.0, 0.2645], ["H", 0.1667, 0.1667, 0.2645], ["H", 0.3333, 0.5, 0.2645], ["H", 0.5, 0.8333, 0.2645], ["H", 0.6667, 0.6667, 0.2645], ["H", 0.6667, 0.1667, 0.2645], ["H", 0.8333, 0.5, 0.2645], ["H", 0.0, 0.8333, 0.2645], ["H", 1.0, 0.3333, 0.2645], ["Hf", 0.9613, 0.6458, 0.6787], ["O", 0.6296, 0.2297, 0.7717], ["O", 0.352, 0.1903, 0.9561], ["O", 0.6923, 0.726, 0.8566], ["Hf", 0.7136, 0.1539, 0.7448], ["O", 0.3947, 0.9834, 0.8042], ["O", 0.2881, 0.0775, 0.7736], ["O", 0.4877, 0.0125, 0.9611], ["O", 0.4429, 0.794, 0.8218], ["O", 0.5101, 0.4916, 0.9567], ["O", 0.1775, 0.3643, 0.9614], ["B", 0.3798, 0.8343, 0.6716], ["O", 0.7039, 0.4723, 0.7802], ["O", 0.0601, 0.3133, 0.8385], ["Hf", 0.5034, 0.9784, 0.8474], ["O", 0.8414, 0.0329, 0.9207], ["B", 0.983, 0.4579, 0.7318], ["O", 0.0307, 0.009, 0.6525], ["Hf", 0.3975, 0.4598, 0.6902], ["O", 0.6329, 0.1198, 0.8828], ["O", 0.0864, 0.4567, 0.7486], ["O", 0.3395, 0.4596, 0.8336], ["O", 0.5379, 0.8397, 0.8725], ["B", 0.0585, 0.7619, 0.7485], ["O", 0.6907, 0.806, 0.6537], ["B", 0.6194, 0.1925, 0.9049], ["O", 0.7582, 0.0853, 0.7045], ["O", 0.4147, 0.6128, 0.7178], ["O", 0.7314, 0.8622, 0.9625], ["O", 0.7246, 0.2654, 0.9244], ["Hf", 0.4873, 0.1722, 0.68], ["O", 0.3415, 0.8208, 0.7005], ["B", 0.9905, 0.7164, 0.8349], ["O", 0.7888, 0.8015, 0.7121], ["Hf", 0.2045, 0.4169, 0.8738], ["Hf", 0.5567, 0.735, 0.7548], ["O", 0.978, 0.9922, 0.9584], ["O", 0.2402, 0.3102, 0.7138], ["O", 0.892, 0.1597, 0.7602], ["Hf", 0.6807, 0.3279, 0.8133], ["O", 0.7987, 0.6614, 0.654], ["O", 0.0458, 0.5708, 0.7117], ["O", 0.4195, 0.5684, 0.8809], ["Hf", 0.7428, 0.8972, 0.8866], ["O", 0.4466, 0.2201, 0.8114], ["O", 0.9527, 0.5008, 0.6549], ["Hf", 0.4305, 0.3999, 0.8038], ["O", 0.6599, 0.1475, 0.8284], ["O", 0.374, 0.7209, 0.7644], ["O", 0.869, 0.1687, 0.6569], ["Hf", 0.8512, 0.9899, 0.7351], ["O", 0.8633, 0.6795, 0.8228], ["B", 0.2392, 0.4903, 0.9481], ["O", 0.2293, 0.6301, 0.8737], ["O", 0.1743, 0.7566, 0.7573], ["Hf", 0.0127, 0.8294, 0.933], ["O", 0.7773, 0.4023, 0.8559], ["Hf", 0.2455, 0.2095, 0.7511], ["Hf", 0.1558, 0.1574, 0.6769], ["B", 0.8634, 0.1261, 0.6844], ["O", 0.6267, 0.5, 0.9048], ["O", 0.5489, 0.621, 0.7949], ["O", 0.9721, 0.1156, 0.6982], ["O", 0.8409, 0.6774, 0.9608], ["Hf", 0.4324, 0.3356, 0.9219], ["O", 0.3271, 0.9401, 0.8621], ["Hf", 0.7439, 0.5641, 0.8657], ["O", 0.2137, 0.3031, 0.7847], ["O", 0.0701, 0.8227, 0.7203], ["O", 0.1746, 0.5584, 0.8042], ["O", 0.1129, 0.7961, 0.6569], ["Hf", 0.4969, 0.6652, 0.8426], ["O", 0.6437, 0.605, 0.7414], ["Hf", 0.6318, 0.3856, 0.7386], ["O", 0.3286, 0.6251, 0.9592], ["Hf", 0.1714, 0.7746, 0.8834], ["O", 0.857, 0.128, 0.965], ["O", 0.5885, 0.7607, 0.919], ["O", 0.4523, 0.9727, 0.6594], ["O", 0.7694, 0.8434, 0.7704], ["O", 0.3358, 0.8399, 0.915], ["B", 0.8496, 0.9987, 0.9511], ["O", 0.2376, 0.3558, 0.6578], ["B", 0.6825, 0.6814, 0.6563], ["O", 0.6328, 0.9367, 0.7463], ["O", 0.4909, 0.1912, 0.9095], ["B", 0.7484, 0.6693, 0.72], ["O", 0.9611, 0.428, 0.96], ["O", 0.5796, 0.1937, 0.7186], ["O", 0.2281, 0.0649, 0.7083], ["Hf", 0.255, 0.6617, 0.728], ["O", 0.8196, 0.0519, 0.8584], ["Hf", 0.6804, 0.6634, 0.9365], ["O", 0.6338, 0.2835, 0.6546], ["O", 0.8429, 0.373, 0.7341], ["B", 0.1152, 0.9627, 0.7229], ["Hf", 0.7715, 0.6748, 0.7855], ["O", 0.944, 0.7187, 0.7642], ["O", 0.2254, 0.4966, 0.9187], ["Hf", 0.8564, 0.2463, 0.853], ["Hf", 0.3901, 0.6972, 0.9089], ["O", 0.8355, 0.7841, 0.9069], ["O", 0.1142, 0.7657, 0.8221], ["O", 0.8796, 0.3456, 0.8087], ["O", 0.4472, 0.3517, 0.759], ["O", 0.0402, 0.6835, 0.9179], ["Hf", 0.0598, 0.3662, 0.7942], ["O", 0.1729, 0.9531, 0.9073], ["O", 0.1776, 0.8915, 0.9631], ["O", 0.547, 0.5577, 0.656], ["O", 0.9713, 0.6927, 0.8647], ["O", 0.331, 0.1695, 0.6557], ["Hf", 0.3456, 0.0092, 0.935], ["Hf", 0.2685, 0.7617, 0.7989], ["O", 0.9847, 0.3232, 0.891], ["O", 0.282, 0.3065, 0.8961], ["O", 0.7896, 0.5778, 0.7103], ["O", 0.5014, 0.3619, 0.7008], ["Hf", 0.9036, 0.2759, 0.9321], ["B", 0.3769, 0.0919, 0.7956], ["O", 0.5978, 0.4615, 0.8337], ["O", 0.0514, 0.011, 0.7423], ["O", 0.3511, 0.7167, 0.6564]]}, "structure_after_r2scan": {"lattice_angstrom": [[9.567, 5.524, 0.0], [-9.567, 5.524, 0.0], [0.0, 0.0, 45.547]], "sites_fractional": [["Ga", 0.9961, 0.501, 0.6168], ["Ga", 0.1581, 0.8302, 0.6182], ["Ga", 0.9987, 0.9993, 0.6138], ["Ga", 0.1748, 0.3406, 0.617], ["Ga", 0.3348, 0.6757, 0.6167], ["Ga", 0.3308, 0.1674, 0.6148], ["Ga", 0.5027, 0.5052, 0.6145], ["Ga", 0.6695, 0.8366, 0.6145], ["Ga", 0.4958, 0.9983, 0.6174], ["Ga", 0.6656, 0.3311, 0.6161], ["Ga", 0.8316, 0.6666, 0.6126], ["Ga", 0.8369, 0.1675, 0.6178], ["N", 0.1647, 0.6671, 0.6025], ["N", 0.3291, 0.9976, 0.6029], ["N", 0.1679, 0.1725, 0.6011], ["N", 0.3369, 0.5089, 0.6027], ["N", 0.5028, 0.8382, 0.6021], ["N", 0.4992, 0.3359, 0.6022], ["N", 0.666, 0.6682, 0.5996], ["N", 0.8337, 0.003, 0.6013], ["N", 0.6667, 0.1629, 0.603], ["N", 0.8282, 0.4972, 0.601], ["N", 0.998, 0.8324, 0.6005], ["N", 0.004, 0.3365, 0.6037], ["Ga", 0.1661, 0.6668, 0.5597], ["Ga", 0.3324, 0.9988, 0.5597], ["Ga", 0.1671, 0.1681, 0.5588], ["Ga", 0.3334, 0.5014, 0.5594], ["Ga", 0.5004, 0.8343, 0.5592], ["Ga", 0.5003, 0.3339, 0.5591], ["Ga", 0.6666, 0.6669, 0.5578], ["Ga", 0.8333, 0.0008, 0.5589], ["Ga", 0.6667, 0.1654, 0.5598], ["Ga", 0.8326, 0.4991, 0.5587], ["Ga", 0.0006, 0.8334, 0.5584], ["Ga", 0.0007, 0.3338, 0.5601], ["N", 0.0, 0.5, 0.5449], ["N", 0.1667, 0.8333, 0.5449], ["N", 0.0, 0.0, 0.5449], ["N", 0.1667, 0.3333, 0.5449], ["N", 0.3333, 0.6667, 0.5449], ["N", 0.3333, 0.1667, 0.5449], ["N", 0.5, 0.5, 0.5449], ["N", 0.6667, 0.8333, 0.5449], ["N", 0.5, 0.0, 0.5449], ["N", 0.6667, 0.3333, 0.5449], ["N", 0.8333, 0.6667, 0.5449], ["N", 0.8333, 0.1667, 0.5449], ["Ga", 0.0, 0.5, 0.502], ["Ga", 0.1667, 0.8333, 0.502], ["Ga", 0.0, 0.0, 0.502], ["Ga", 0.1667, 0.3333, 0.502], ["Ga", 0.3333, 0.6667, 0.502], ["Ga", 0.3333, 0.1667, 0.502], ["Ga", 0.5, 0.5, 0.502], ["Ga", 0.6667, 0.8333, 0.502], ["Ga", 0.5, 0.0, 0.502], ["Ga", 0.6667, 0.3333, 0.502], ["Ga", 0.8333, 0.6667, 0.502], ["Ga", 0.8333, 0.1667, 0.502], ["N", 0.1667, 0.6667, 0.4879], ["N", 0.3333, 1.0, 0.4879], ["N", 0.1667, 0.1667, 0.4879], ["N", 0.3333, 0.5, 0.4879], ["N", 0.5, 0.8333, 0.4879], ["N", 0.5, 0.3333, 0.4879], ["N", 0.6667, 0.6667, 0.4879], ["N", 0.8333, 1.0, 0.4879], ["N", 0.6667, 0.1667, 0.4879], ["N", 0.8333, 0.5, 0.4879], ["N", 0.0, 0.8333, 0.4879], ["N", 1.0, 0.3333, 0.4879], ["Ga", 0.1667, 0.6667, 0.4449], ["Ga", 0.3333, 1.0, 0.4449], ["Ga", 0.1667, 0.1667, 0.4449], ["Ga", 0.3333, 0.5, 0.4449], ["Ga", 0.5, 0.8333, 0.4449], ["Ga", 0.5, 0.3333, 0.4449], ["Ga", 0.6667, 0.6667, 0.4449], ["Ga", 0.8333, 1.0, 0.4449], ["Ga", 0.6667, 0.1667, 0.4449], ["Ga", 0.8333, 0.5, 0.4449], ["Ga", 0.0, 0.8333, 0.4449], ["Ga", 1.0, 0.3333, 0.4449], ["N", 0.0, 0.5, 0.4309], ["N", 0.1667, 0.8333, 0.4309], ["N", 0.0, 0.0, 0.4309], ["N", 0.1667, 0.3333, 0.4309], ["N", 0.3333, 0.6667, 0.4309], ["N", 0.3333, 0.1667, 0.4309], ["N", 0.5, 0.5, 0.4309], ["N", 0.6667, 0.8333, 0.4309], ["N", 0.5, 0.0, 0.4309], ["N", 0.6667, 0.3333, 0.4309], ["N", 0.8333, 0.6667, 0.4309], ["N", 0.8333, 0.1667, 0.4309], ["Ga", 0.0, 0.5, 0.3879], ["Ga", 0.1667, 0.8333, 0.3879], ["Ga", 0.0, 0.0, 0.3879], ["Ga", 0.1667, 0.3333, 0.3879], ["Ga", 0.3333, 0.6667, 0.3879], ["Ga", 0.3333, 0.1667, 0.3879], ["Ga", 0.5, 0.5, 0.3879], ["Ga", 0.6667, 0.8333, 0.3879], ["Ga", 0.5, 0.0, 0.3879], ["Ga", 0.6667, 0.3333, 0.3879], ["Ga", 0.8333, 0.6667, 0.3879], ["Ga", 0.8333, 0.1667, 0.3879], ["N", 0.1667, 0.6667, 0.3739], ["N", 0.3333, 1.0, 0.3739], ["N", 0.1667, 0.1667, 0.3739], ["N", 0.3333, 0.5, 0.3739], ["N", 0.5, 0.8333, 0.3739], ["N", 0.5, 0.3333, 0.3739], ["N", 0.6667, 0.6667, 0.3739], ["N", 0.8333, 1.0, 0.3739], ["N", 0.6667, 0.1667, 0.3739], ["N", 0.8333, 0.5, 0.3739], ["N", 0.0, 0.8333, 0.3739], ["N", 1.0, 0.3333, 0.3739], ["H", 0.3333, 1.0, 0.3515], ["H", 0.1667, 0.1667, 0.3515], ["H", 0.3333, 0.5, 0.3515], ["H", 0.5, 0.8333, 0.3515], ["H", 0.6667, 0.6667, 0.3515], ["H", 0.6667, 0.1667, 0.3515], ["H", 0.8333, 0.5, 0.3515], ["H", 0.0, 0.8333, 0.3515], ["H", 1.0, 0.3333, 0.3515], ["Ga", 0.9964, 0.4899, 0.9973], ["Ga", 0.1682, 0.8372, 0.001], ["Ga", 0.9979, 0.9978, 0.9988], ["Ga", 0.1668, 0.3326, 0.0012], ["Ga", 0.3337, 0.6625, 0.9992], ["Ga", 0.332, 0.1643, 0.997], ["Ga", 0.4978, 0.4966, 0.9986], ["Ga", 0.6732, 0.8377, 0.0009], ["Ga", 0.4986, 0.9991, 0.9991], ["Ga", 0.6684, 0.3314, 0.006], ["Ga", 0.8342, 0.6679, 0.0008], ["Ga", 0.8387, 0.163, 0.0035], ["N", 0.1642, 0.6633, 0.0117], ["N", 0.3354, 0.0036, 0.0148], ["N", 0.1674, 0.1645, 0.0128], ["N", 0.3362, 0.4987, 0.0146], ["N", 0.4999, 0.8315, 0.0128], ["N", 0.4996, 0.331, 0.013], ["N", 0.6633, 0.6629, 0.0136], ["N", 0.8365, 0.9974, 0.017], ["N", 0.6688, 0.1648, 0.0142], ["N", 0.8353, 0.4998, 0.0137], ["N", 0.9993, 0.8331, 0.0147], ["N", 0.0021, 0.3324, 0.0157], ["Ga", 0.1662, 0.666, 0.0558], ["Ga", 0.3336, 0.0012, 0.0568], ["Ga", 0.1664, 0.1657, 0.0561], ["Ga", 0.334, 0.5001, 0.057], ["Ga", 0.4998, 0.8329, 0.0563], ["Ga", 0.4978, 0.3328, 0.0569], ["Ga", 0.6657, 0.6661, 0.0565], ["Ga", 0.8343, 0.9991, 0.0582], ["Ga", 0.6665, 0.1648, 0.0576], ["Ga", 0.8356, 0.5016, 0.0572], ["Ga", 0.0001, 0.8343, 0.057], ["Ga", 0.0009, 0.3339, 0.0575], ["N", 0.0, 0.5, 0.0711], ["N", 0.1667, 0.8333, 0.0711], ["N", 0.0, 0.0, 0.0711], ["N", 0.1667, 0.3333, 0.0711], ["N", 0.3333, 0.6667, 0.0711], ["N", 0.3333, 0.1667, 0.0711], ["N", 0.5, 0.5, 0.0711], ["N", 0.6667, 0.8333, 0.0711], ["N", 0.5, 0.0, 0.0711], ["N", 0.6667, 0.3333, 0.0711], ["N", 0.8333, 0.6667, 0.0711], ["N", 0.8333, 0.1667, 0.0711], ["Ga", 0.0, 0.5, 0.114], ["Ga", 0.1667, 0.8333, 0.114], ["Ga", 0.0, 0.0, 0.114], ["Ga", 0.1667, 0.3333, 0.114], ["Ga", 0.3333, 0.6667, 0.114], ["Ga", 0.3333, 0.1667, 0.114], ["Ga", 0.5, 0.5, 0.114], ["Ga", 0.6667, 0.8333, 0.114], ["Ga", 0.5, 0.0, 0.114], ["Ga", 0.6667, 0.3333, 0.114], ["Ga", 0.8333, 0.6667, 0.114], ["Ga", 0.8333, 0.1667, 0.114], ["N", 0.1667, 0.6667, 0.1281], ["N", 0.3333, 1.0, 0.1281], ["N", 0.1667, 0.1667, 0.1281], ["N", 0.3333, 0.5, 0.1281], ["N", 0.5, 0.8333, 0.1281], ["N", 0.5, 0.3333, 0.1281], ["N", 0.6667, 0.6667, 0.1281], ["N", 0.8333, 1.0, 0.1281], ["N", 0.6667, 0.1667, 0.1281], ["N", 0.8333, 0.5, 0.1281], ["N", 0.0, 0.8333, 0.1281], ["N", 1.0, 0.3333, 0.1281], ["Ga", 0.1667, 0.6667, 0.1711], ["Ga", 0.3333, 1.0, 0.1711], ["Ga", 0.1667, 0.1667, 0.1711], ["Ga", 0.3333, 0.5, 0.1711], ["Ga", 0.5, 0.8333, 0.1711], ["Ga", 0.5, 0.3333, 0.1711], ["Ga", 0.6667, 0.6667, 0.1711], ["Ga", 0.8333, 1.0, 0.1711], ["Ga", 0.6667, 0.1667, 0.1711], ["Ga", 0.8333, 0.5, 0.1711], ["Ga", 0.0, 0.8333, 0.1711], ["Ga", 1.0, 0.3333, 0.1711], ["N", 0.0, 0.5, 0.1851], ["N", 0.1667, 0.8333, 0.1851], ["N", 0.0, 0.0, 0.1851], ["N", 0.1667, 0.3333, 0.1851], ["N", 0.3333, 0.6667, 0.1851], ["N", 0.3333, 0.1667, 0.1851], ["N", 0.5, 0.5, 0.1851], ["N", 0.6667, 0.8333, 0.1851], ["N", 0.5, 0.0, 0.1851], ["N", 0.6667, 0.3333, 0.1851], ["N", 0.8333, 0.6667, 0.1851], ["N", 0.8333, 0.1667, 0.1851], ["Ga", 0.0, 0.5, 0.2281], ["Ga", 0.1667, 0.8333, 0.2281], ["Ga", 0.0, 0.0, 0.2281], ["Ga", 0.1667, 0.3333, 0.2281], ["Ga", 0.3333, 0.6667, 0.2281], ["Ga", 0.3333, 0.1667, 0.2281], ["Ga", 0.5, 0.5, 0.2281], ["Ga", 0.6667, 0.8333, 0.2281], ["Ga", 0.5, 0.0, 0.2281], ["Ga", 0.6667, 0.3333, 0.2281], ["Ga", 0.8333, 0.6667, 0.2281], ["Ga", 0.8333, 0.1667, 0.2281], ["N", 0.1667, 0.6667, 0.2421], ["N", 0.3333, 1.0, 0.2421], ["N", 0.1667, 0.1667, 0.2421], ["N", 0.3333, 0.5, 0.2421], ["N", 0.5, 0.8333, 0.2421], ["N", 0.5, 0.3333, 0.2421], ["N", 0.6667, 0.6667, 0.2421], ["N", 0.8333, 1.0, 0.2421], ["N", 0.6667, 0.1667, 0.2421], ["N", 0.8333, 0.5, 0.2421], ["N", 0.0, 0.8333, 0.2421], ["N", 1.0, 0.3333, 0.2421], ["H", 0.3333, 1.0, 0.2645], ["H", 0.1667, 0.1667, 0.2645], ["H", 0.3333, 0.5, 0.2645], ["H", 0.5, 0.8333, 0.2645], ["H", 0.6667, 0.6667, 0.2645], ["H", 0.6667, 0.1667, 0.2645], ["H", 0.8333, 0.5, 0.2645], ["H", 0.0, 0.8333, 0.2645], ["H", 1.0, 0.3333, 0.2645], ["Hf", 0.958, 0.6467, 0.679], ["O", 0.6191, 0.2274, 0.7713], ["O", 0.346, 0.1884, 0.9561], ["O", 0.6801, 0.7208, 0.8569], ["Hf", 0.7055, 0.1514, 0.745], ["O", 0.3815, 0.9784, 0.805], ["O", 0.2817, 0.0743, 0.7729], ["O", 0.4806, 0.012, 0.9606], ["O", 0.4298, 0.788, 0.8223], ["O", 0.5044, 0.4899, 0.9569], ["O", 0.175, 0.3597, 0.9615], ["B", 0.3746, 0.8311, 0.6718], ["O", 0.7043, 0.4731, 0.7794], ["O", 0.0483, 0.3059, 0.8379], ["Hf", 0.4937, 0.9749, 0.8473], ["O", 0.8319, 0.0308, 0.9204], ["B", 0.9766, 0.4553, 0.7314], ["O", 0.0249, 0.0088, 0.6525], ["Hf", 0.3927, 0.4603, 0.6906], ["O", 0.6252, 0.1176, 0.8829], ["O", 0.0806, 0.4526, 0.7477], ["O", 0.3275, 0.4543, 0.8339], ["O", 0.5262, 0.8347, 0.8728], ["B", 0.0481, 0.7601, 0.7492], ["O", 0.6877, 0.8058, 0.6536], ["B", 0.6113, 0.1918, 0.9047], ["O", 0.7562, 0.0872, 0.705], ["O", 0.406, 0.6105, 0.7184], ["O", 0.7235, 0.8601, 0.9621], ["O", 0.7163, 0.2658, 0.9244], ["Hf", 0.4815, 0.1698, 0.6801], ["O", 0.3336, 0.8165, 0.7005], ["B", 0.9792, 0.7105, 0.8367], ["O", 0.7796, 0.8004, 0.7127], ["Hf", 0.1922, 0.4101, 0.8736], ["Hf", 0.5489, 0.7337, 0.7551], ["O", 0.9702, 0.9911, 0.9583], ["O", 0.2361, 0.3093, 0.7134], ["O", 0.8871, 0.1602, 0.761], ["Hf", 0.6705, 0.3253, 0.8127], ["O", 0.7962, 0.6619, 0.6541], ["O", 0.0383, 0.569, 0.7116], ["O", 0.4068, 0.5629, 0.8813], ["Hf", 0.7306, 0.893, 0.8865], ["O", 0.4366, 0.217, 0.8111], ["O", 0.9491, 0.502, 0.6549], ["Hf", 0.4181, 0.3962, 0.8039], ["O", 0.6477, 0.1447, 0.828], ["O", 0.368, 0.7236, 0.7647], ["O", 0.8668, 0.1682, 0.6571], ["Hf", 0.8451, 0.9887, 0.7359], ["O", 0.8567, 0.6755, 0.823], ["B", 0.2296, 0.4848, 0.948], ["O", 0.2183, 0.6249, 0.8736], ["O", 0.1606, 0.7493, 0.7582], ["Hf", 0.0052, 0.8273, 0.9327], ["O", 0.766, 0.398, 0.8557], ["Hf", 0.2401, 0.208, 0.751], ["Hf", 0.1509, 0.156, 0.677], ["B", 0.8605, 0.125, 0.6847], ["O", 0.6157, 0.4969, 0.9045], ["O", 0.5372, 0.6168, 0.7948], ["O", 0.9681, 0.1131, 0.6985], ["O", 0.8336, 0.6755, 0.9608], ["Hf", 0.4231, 0.3332, 0.9219], ["O", 0.3216, 0.9407, 0.8631], ["Hf", 0.7315, 0.5575, 0.8655], ["O", 0.2042, 0.2979, 0.7846], ["O", 0.0638, 0.8208, 0.7207], ["O", 0.1614, 0.5509, 0.8029], ["O", 0.1103, 0.7952, 0.6569], ["Hf", 0.4843, 0.6602, 0.8432], ["O", 0.6352, 0.6029, 0.7417], ["Hf", 0.6262, 0.3842, 0.7387], ["O", 0.3197, 0.6204, 0.9589], ["Hf", 0.1619, 0.7713, 0.8826], ["O", 0.8473, 0.1254, 0.9647], ["O", 0.5766, 0.7543, 0.919], ["O", 0.4481, 0.9698, 0.6595], ["O", 0.7598, 0.8411, 0.771], ["O", 0.3244, 0.8352, 0.915], ["B", 0.8415, 0.9974, 0.9509], ["O", 0.2344, 0.3542, 0.6575], ["B", 0.6798, 0.6816, 0.6565], ["O", 0.6267, 0.936, 0.7462], ["O", 0.4826, 0.1898, 0.9091], ["B", 0.7412, 0.6683, 0.7206], ["O", 0.9552, 0.4219, 0.9602], ["O", 0.5752, 0.1934, 0.7183], ["O", 0.2203, 0.062, 0.7084], ["Hf", 0.247, 0.6593, 0.7289], ["O", 0.804, 0.0438, 0.8574], ["Hf", 0.6727, 0.661, 0.9361], ["O", 0.6277, 0.2798, 0.6545], ["O", 0.8367, 0.3707, 0.7342], ["B", 0.108, 0.9606, 0.7234], ["Hf", 0.7608, 0.6717, 0.7865], ["O", 0.9349, 0.7236, 0.7648], ["O", 0.2104, 0.4903, 0.9188], ["Hf", 0.8448, 0.24, 0.8522], ["Hf", 0.3782, 0.6917, 0.9092], ["O", 0.8269, 0.7834, 0.9072], ["O", 0.1076, 0.7578, 0.8261], ["O", 0.8678, 0.3392, 0.8083], ["O", 0.4404, 0.3504, 0.7593], ["O", 0.0352, 0.6825, 0.9181], ["Hf", 0.046, 0.3565, 0.7935], ["O", 0.1637, 0.9516, 0.907], ["O", 0.1709, 0.8913, 0.9629], ["O", 0.5442, 0.5577, 0.6561], ["O", 0.9551, 0.689, 0.8663], ["O", 0.326, 0.1668, 0.6556], ["Hf", 0.3374, 0.0059, 0.9342], ["Hf", 0.2562, 0.7542, 0.7996], ["O", 0.972, 0.316, 0.8903], ["O", 0.2714, 0.3017, 0.8963], ["O", 0.7845, 0.5789, 0.7107], ["O", 0.4956, 0.3608, 0.7006], ["Hf", 0.8937, 0.2717, 0.9314], ["B", 0.3666, 0.0879, 0.7957], ["O", 0.59, 0.4603, 0.8324], ["O", 0.0446, 0.009, 0.7426], ["O", 0.3478, 0.7141, 0.6564]]}, "definitions": "The barrier for holes is the channel's valence edge less the insulator's, and that for electrons is the insulator's conduction edge less the channel's. By our own rule, the glass's valence edge passes over one filled level for every 20 anions, which in oxides usually puts it 0.2 to 0.7 eV under the highest, and with nitrogen can put it further. Its conduction edge passes over up to as many empty levels that are spread over fewer than ten atoms.", "run_times": ["r²SCAN and HSE06 on the channel's crystal (4 atoms): 11 s on 16 vCPUs (Intel Xeon).", "melt, quench and vibrations of the glass with PET-MAD, 6 runs (114 atoms): 2,538 to 2,713 s each on 4 vCPUs (AMD EPYC).", "r²SCAN relaxation of the glass in the DFT code, 6 runs (114 atoms): 170 to 969 s each on 16 vCPUs (AMD EPYC, Intel Xeon).", "levels of the glass in the DFT code, once with HSE06 and twice with dielectric-dependent PBE0, 6 runs (114 atoms): 505 to 909 s each on 16 vCPUs (AMD EPYC, Intel Xeon).", "melt and quench of the insulator on the channel with PET-MAD, 10 runs (291 atoms): 1,188 to 1,873 s each on 16 vCPUs (AMD EPYC).", "r²SCAN relaxation of the stack in the DFT code, 10 runs (381 atoms): 717 to 1,431 s each on 16 vCPUs (Intel Xeon)."]}